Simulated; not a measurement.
{"step": "AlClI2* → AlClI* + I*", "face": "η₂-CuAl(001)", "about": "Part of a network of reactions for the thermal atomic layer deposition of CuAl on itself. The slab was cut from the crystal at rev-vdW-DF2's lattice (a = 12.064, b = 4.085, c = 6.914 Å), and is 11.3 Å thick, with its lowest 70% of atoms held and Al and Cu outermost. That cell is monoclinic, with β = 124.9°. In rev-vdW-DF2 it had the lowest surface energy of 43 endings of 6 low-index faces that aren't polar, each in its smallest cell, at chemical potentials midway between those of the film's equilibria with its two neighbouring solids. In rev-vdW-DF2's tests of this slab with Cl, CO and an adatom, a finer k-mesh than the energies' moved an energy of adsorption by up to 0.02 eV (1.6%), a wider cell (where the site was the same) by 0.01 eV (1.1%), and more held layers by 0.05 eV (3.6%), where the percentages are of those energies' mean size. The film is taken to be this form of the crystal, though it may grow in another, or be amorphous.", "method": "Plane-wave PAW DFT in our DFT code. rev-vdW-DF2 made the structures and vibrations, from starts that learned potentials proposed, and r²SCAN+rVV10, optB88-vdW and RPBE are single points on those structures. optB88-vdW is close kin to rev-vdW-DF2, so their agreement shows little, and RPBE has no dispersion, so it binds large fragments too weakly. A star marks what is adsorbed. Each fragment is alone in its cell on a clean face, where a film that grows is crowded and rough. Energies are electronic, with no zero-point energy unless they say so. The slab is Al60Cu55, with its lowest 80 atoms held, in a cell of 1.23 nm² by 27.5 Å, with a dipole correction. Its k-mesh is 2×2 shifted for structures and 3×3 shifted for energies, which are extrapolated from a Gaussian smearing of 0.2 eV. Each energy had a search for lower electronic states. rev-vdW-DF2's also tested for a magnet, and the other methods have spin only where it found one. Wavenumbers are with the slab held still, so by the reduced mass the stretch of a bond to one of its atoms is too low, by up to about half where that atom is much the lighter. Reactants and products are each at their lowest found, and apart, from runs that aren't among those timed here. Free molecules and solids were relaxed in rev-vdW-DF2 too, in cells and meshes of their own, and each method has one cutoff for them and the slab. Atoms count as bonded within 1.22 times the sum of their covalent radii plus 0.1 Å, and hollows of different stacking aren't told apart.", "search": "The learned potential PET-MAD began 18 scans and 40 guesses with the bonds half made, and refined the lowest, which it also tried at 24 other places. Another learned potential climbed from 32 copies of the lowest tops. DFT tried 4 of the lowest paths, and a lower one may exist. Moves between sites and conformers are taken to be faster than the step. One calculator jumped between all these structures, which is the likely cause of any warning on its trajectory's energy.", "known_errors": ["Against 15 barriers of small molecules on Ru, Rh, Ir and NiAl, derived from measurements (three are those of functionals that match molecular beams, one of them RPBE), the mean absolute error was 0.41 eV (46% of the mean size) in rev-vdW-DF2, 0.50 (55%) in r²SCAN+rVV10, 0.35 (39%) in optB88-vdW and 0.16 (18%) in RPBE. On average rev-vdW-DF2 put the 7 from the gas 0.56 eV (77%) too low, the 5 splittings on the surface 0.29 eV (31%) too low and the 3 recombinations 0.28 eV (22%) too high. In rev-vdW-DF2, 29 differences between them of over 0.2 eV (0.87 on average) were 58% off, and 86% had the right sign. So rev-vdW-DF2 missed our pass mark (0.2 eV and 25%, with differences under 50% off and 85% right in sign). RPBE met it. Trends between faces are barely tested. No measured case had a halogen, a precursor or a large ligand, or was on Mo or a silicide.", "In all 26 whole reactions that were checked against tabulated enthalpies (of metal halides, carbonyls and RuO₄), all four methods put the way from the gaseous precursor to the film too far uphill, by a mean 1.6 to 1.9 eV a molecule (47% to 57% of the mean size). Their spread doesn't show this error, and how it's shared among the steps is unknown.", "A random 162 steps were searched again on PET-MAD alone, about three times as hard and from another seed. In rev-vdW-DF2 its top was over 0.1 eV lower (about 14% of a typical barrier) in 24, and that much higher in 11. Only 10 of the lower ones were converged saddles that lead to the products, and those were at most 0.5 eV lower.", "As a test of the program alone, VASP made r²SCAN+rVV10 single points on the same structures for 1099 steps of smaller fragments without spin. Its barriers differed from our DFT code's by a mean 0.004 eV (0.6% of their mean size), and by at most 0.03."], "outcome": "The top is a saddle that was converged on DFT's forces, with a negative curvature along its mode. DFT relaxations from its two sides gave the structures before and after it. Those could stop at 0.05 eV/Å, so either may be a shelf and no true minimum.", "top_above_the_reactants_eV": {"rev-vdW-DF2": 0.37, "r²SCAN+rVV10": 0.45, "optB88-vdW": 0.36, "RPBE": 0.33, "range": "0.12 eV, 32% of their mean size (0.09 eV without RPBE)"}, "top_above_the_free_molecule_eV": {"rev-vdW-DF2": -2.07, "r²SCAN+rVV10": -2.08, "optB88-vdW": -2.17, "RPBE": -1.11, "range": "1.06 eV, 57% of their mean size (0.10 eV without RPBE)", "signs": "agree"}, "reaction_energy_eV": {"rev-vdW-DF2": -0.02, "r²SCAN+rVV10": 0.04, "optB88-vdW": -0.01, "RPBE": 0.09, "range": "0.11 eV, of values near zero (0.06 eV without RPBE)", "signs": "too near zero to tell"}, "rates": {"about": "By transition-state theory, at kT/h over the highest in free energy of the top and the two sides, with no tunnelling, diffusion or count of equivalent paths. Where two fragments meet, a constant is per site, and is to be multiplied by both coverages. The adsorbate's atoms vibrate harmonically on a rigid slab, with imaginary modes and those under 50 cm⁻¹ raised to that, which understates the entropy of what is loosely bound.", "°C": [200, 300, 400], "forward": {"rev-vdW-DF2_zero_point_change_to_the_top_eV": -0.01, "rev-vdW-DF2_prefactor_over_the_top_at_300_°C_per_s": "4.7e+12", "log10_rate_constant_per_s": {"rev-vdW-DF2": [8.9, 9.5, 10.0], "r²SCAN+rVV10": [8.0, 8.8, 9.4], "optB88-vdW": [9.0, 9.6, 10.1], "RPBE": [9.2, 9.8, 10.3], "range": [1.2, 1.0, 0.9], "range_without_RPBE": [1.0, 0.8, 0.7]}}, "backward": {"rev-vdW-DF2_zero_point_change_to_the_top_eV": -0.01, "rev-vdW-DF2_prefactor_over_the_top_at_300_°C_per_s": "5.5e+12", "log10_rate_constant_per_s": {"rev-vdW-DF2": [8.7, 9.4, 9.9], "r²SCAN+rVV10": [8.4, 9.2, 9.7], "optB88-vdW": [8.9, 9.6, 10.1], "RPBE": [10.2, 10.6, 10.9], "range": [1.8, 1.4, 1.2], "range_without_RPBE": [0.5, 0.4, 0.4]}}, "from_the_gas": {"about": "Of an ideal gas that is trapped at every collision, and then either leaves or takes this step, on 15 sites a nm².", "collisions_per_site_and_s_at_10_Pa": [4500.0, 4100.0, 3800.0], "log10_chance_per_collision": {"rev-vdW-DF2": [0.0, 0.0, 0.0], "r²SCAN+rVV10": [0.0, 0.0, 0.0], "optB88-vdW": [0.0, 0.0, 0.0], "RPBE": [0.0, 0.0, 0.0], "range": [0.0, 0.0, 0.0], "range_without_RPBE": [0.0, 0.0, 0.0]}}}, "in_rev-vdW-DF2": {"apart": {"AlClI2*": "Al to 1 Cu; I to 1 Al (×2)", "AlClI*": "Al to 3 Al and 2 Cu; Cl to 1 Al; I to 1 Al", "I*": "I to 2 Al"}, "along_the_path": {"before": {"eV_against_the_top_on_the_structures_mesh": -0.3, "parting_Al1–I4_Å": 2.73, "bonded": "Al to 1 Al and 1 Cu; I to 1 Al (×2)"}, "top": {"eV_against_the_top_on_the_structures_mesh": 0.0, "parting_Al1–I4_Å": 3.92, "bonded": "Al to 1 Al and 1 Cu; I to 1 Al; I to 2 Al"}, "after": {"eV_against_the_top_on_the_structures_mesh": 0.0, "parting_Al1–I4_Å": 4.42, "bonded": "Al to 2 Al and 1 Cu; I to 1 Al; I to 2 Al"}}, "at_the_top": {"bonds_to_the_slab_Å": {"Al1–Cu(s)": [2.3], "Al1–Al(s)": [3.15], "I3–Al(s)": [2.83], "I4–Al(s)": [2.72, 3.14]}, "own_bonds_Å": {"Al1–Cl2": 2.12, "Al1–I3": 2.7}, "bader_charge_e": -0.55, "bader_charges_e": {"Al1": 1.67, "Cl2": -0.81, "I3": -0.73, "I4": -0.68}, "work_function_eV": {"clean": 4.09, "with_it": 4.71}, "d_band_centre_of_the_bonded_atoms_when_clean_eV": -3.45, "largest_move_of_a_slab_atom_Å": 0.35, "wavenumbers_cm-1": "23i 22 29 34 35 74 77 90 103 148 263 517", "structure_Å": "Al1 0.00 0.00 2.27; Cl2 0.46 -1.07 4.04; I3 -0.43 2.60 2.84; I4 -3.74 -1.18 2.44; Cu(s) 0.00 -0.23 -0.02; Al(s) -1.01 2.08 0.13; Al(s) -2.50 -0.45 0.13; Al(s) -5.72 -2.04 0.16"}}, "notes": ["No barrier was sought between the gas and its adsorbed state."], "run_times": ["a search for a fragment's poses with the learned potential PET-MAD (119 atoms): 600 s on 16 vCPUs (AMD EPYC).", "a search for a step's saddles with the learned potential PET-MAD (119 atoms): 918 s on 16 vCPUs (Intel Xeon).", "rev-vdW-DF2 search for a saddle and its ends in our DFT code, with the learned potential PET-MAD choosing the steps, 2 runs (119 atoms): 389 to 1,017 s each on 16 vCPUs (AMD EPYC).", "rev-vdW-DF2 relaxation of a slab in our DFT code (115 atoms): 109 s on 16 vCPUs (Intel Xeon).", "rev-vdW-DF2 single point on a slab in our DFT code, with a search for lower electronic states, 3 runs (115 to 119 atoms): 61 to 696 s each on 16 vCPUs (Intel Xeon).", "r²SCAN+rVV10 single point on a slab in our DFT code, with a search for lower electronic states, 2 runs (115 to 119 atoms): 171 to 411 s each on 16 vCPUs (AMD EPYC, Intel Xeon).", "optB88-vdW single point on a slab in our DFT code, with a search for lower electronic states, 2 runs (115 to 119 atoms): 60 to 266 s each on 16 vCPUs (AMD EPYC, Intel Xeon).", "RPBE single point on a slab in our DFT code, with a search for lower electronic states, 2 runs (115 to 119 atoms): 43 to 95 s each on 16 vCPUs (AMD EPYC, Intel Xeon).", "searches for saddles and their ends with a learned potential, and not DFT (119 atoms): 22 s on one shared H100.", "rev-vdW-DF2 force constants of an adsorbate by finite differences in our DFT code (119 atoms): 592 s on 16 vCPUs (Intel Xeon)."]}